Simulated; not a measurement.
{"formula": "HfZrGe2", "space_group": "R-3m", "property": "electric field gradients and quadrupole couplings", "method": {"name": "r²SCAN", "program": "dft", "known_error": "In our tests on 74 crystals, 83 quadrupole couplings of various elements lay typically 10% from the measured ones, and within 25% four times in five, though small ones can be far off."}, "notes": ["The gradients are for atoms at rest. Vzz is the tensor's principal value of largest size. A coupling is the size of eQVzz/h, for the isotope's tabulated quadrupole moment Q (Stone, IAEA, INDC(NDS)-0833, 2021).", "Spin–orbit coupling is left out, which can move the gradients at and beside Hf. In our tests it moved some heavy elements' by next to nothing, and Bi's in Bi₂Se₃ by over half."], "caution": "Some of these results are doubtful; see the notes after them.", "values": {"sites": {"Hf": {"Vzz_1e21_V_per_m2": -0.47, "asymmetry": 0.0, "isotope": "177Hf", "quadrupole_coupling_size_MHz": 38.1, "highest_NQR_line_MHz": 8.17}, "Zr": {"Vzz_1e21_V_per_m2": 0.26, "asymmetry": 0.0, "isotope": "91Zr", "quadrupole_coupling_size_MHz": 1.12, "highest_NQR_line_MHz": 0.336}, "Ge": {"Vzz_1e21_V_per_m2": 0.1, "asymmetry": 0.0, "Vzz_axis": "along c", "isotope": "73Ge", "quadrupole_coupling_size_MHz": 0.483, "highest_NQR_line_MHz": 0.081}}}, "structure": {"cell": {"a": 3.851, "c": 18.838}, "sites": [["Hf", "3a", 0, 0, 0], ["Zr", "3b", 0, 0, 0.5], ["Ge", "6c", 0, 0, 0.251]], "relaxed_in": "r²SCAN", "starting_structure": "a calculated one from the Alexandria database"}, "ground_state": {"method": "r²SCAN", "program": "dft", "energy_above_hull_meV_per_atom": 27, "magnetic_order": "none"}, "notes_on_the_results": {"notes": ["By Löwdin's projections, Ge's p orbital along the axis of Vzz holds 1.06 electrons, and the two across it 1.06 each on average. These counts move charge from anions to cations, so they compare only between sites with like neighbours, and to about 0.03 electron. In our tests an imbalance of under 0.2 electron followed the gradient poorly.", "At Hf and Zr, a coarser mesh of k-points may change the gradient by up to a quarter, or by 0.04 × 10²¹ V/m² where it is small.", "The remaining notes are on the crystal's structure and ground state.", "Another structure of this formula, one from Alexandria in space group Pmc2_1, lies 12 meV per atom below the crystal."]}, "run_times": {"this_property": ["r²SCAN single point with electric field gradients (4 atoms, 13,500 k-points): 36 s on 16 vCPUs (Intel Xeon).", "r²SCAN single point with electric field gradients (4 atoms, 5,324 k-points): 43 s on 4 vCPUs (Intel Xeon).", "r²SCAN single point (4 atoms, 2,916 k-points): 40 s on 4 vCPUs (Intel Xeon).", "Together these used 15 vCPU-minutes."]}}